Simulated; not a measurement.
{"formula": "La2PdPtAu", "space_group": "P2_1/m", "property": "orbital make-up of the electronic states", "method": {"name": "r²SCAN, with Löwdin's projections of the states", "program": "our DFT code", "known_error": "In our tests on 61 crystals, our DFT code and VASP agreed within 0.05 eV on a centre and 1 point on a share nine times in ten, but another choice of orbitals often changes a share by 10 to 60% of itself, and typically moves a centre by 0.1 eV, or by 0.3 for an early metal's d and 0.7 for a metal's p."}, "notes": ["Our DFT code projects the states on free atoms' orbitals, made orthogonal by Löwdin's method, and our own script averages over energy, so counts and shares are approximate.", "A shell's centre is the mean energy of the middle 80% of its filled states, over all its element's atoms, and its marks are the means around their 10% and 90% points. Its count includes its share of the bonds, so a formally empty shell has one too.", "Energies are from the Fermi level, and states are counted down to −12 eV, or −17 for La 5d. A shell may have gaps between its marks, so its centre is a mean and needn't be a level. Weight in a distant band can pull a mark far out, and the centre too.", "Densities of states are of both spins, and are converged to about 5%, except beside narrow peaks and in dips. Those at the Fermi level are averaged over about 0.1 eV, so beside a steep edge they take in its tail.", "The rest of the states lies in shells that aren't named, such as most elements' outer s, or in no orbital, as between the atoms. Most metals' empty p shells aren't projected on, so their neighbours' counts and shares take in part of that weight.", "The d shell of La is wide enough to take in part of the neighbours' states, so its weight in the filled states and at the Fermi level can be too high.", "The f shell of La is empty in the free atom, so its count is mixed in from other states, and its weight in the filled states and at the Fermi level depends much on the projection.", "These states are calculated without spin–orbit coupling, which would split Au 5d and Pt 5d."], "values": {"filled_shells": {"La 5d": {"electrons_per_atom": 2.1, "centre_eV": -2.6, "lower_mark_eV": -5.2, "upper_mark_eV": -0.2}, "La 4f": {"electrons_per_atom": 0.2, "centre_eV": -2.39, "lower_mark_eV": -4.8, "upper_mark_eV": -0.2}, "Pd 4d": {"electrons_per_atom": 9.3, "centre_eV": -2.65, "lower_mark_eV": -4.6, "upper_mark_eV": -1.6}, "Pt 5d": {"electrons_per_atom": 8.9, "centre_eV": -3.35, "lower_mark_eV": -4.6, "upper_mark_eV": -1.8}, "Au 5d": {"electrons_per_atom": 9.6, "centre_eV": -4.91, "lower_mark_eV": -5.3, "upper_mark_eV": -3.6}}, "states_at_the_fermi_level_per_eV_per_atom": 0.64, "mean_states_per_eV_per_atom_in_ranges_from_the_fermi_level": {"−1.5 to 0 eV": 0.51, "−0.3 to 0 eV": 0.65, "0 to 0.3 eV": 0.5, "0 to 1.5 eV": 0.81}, "shares_at_the_fermi_level_percent": {"La 5d": 55, "Pd 4d": 6, "La 4f": 5, "Pt 5d": 5, "Au 5d": 2, "the rest": 26}, "states_at_the_fermi_level_per_eV_per_atom_of_its_element": {"La 5d": 0.89, "La 4f": 0.087, "Pd 4d": 0.19, "Pt 5d": 0.17, "Au 5d": 0.063}}, "structure": {"cell": {"a": 7.399, "b": 4.539, "c": 7.544, "beta": 107.71}, "sites": [["La", "2e", 0.1567, 0.25, 0.3575], ["La", "2e", 0.2949, 0.25, 0.9401], ["Pd", "2e", 0.5406, 0.25, 0.6462], ["Pt", "2e", 0.8837, 0.25, 0.9212], ["Au", "2e", 0.6897, 0.25, 0.3365]], "relaxed_in": "r²SCAN", "starting_structure": "a calculated one from the Alexandria database"}, "ground_state": {"method": "r²SCAN", "program": "our DFT code", "energy_above_hull_meV_per_atom": 99, "magnetic_order": "none"}, "notes_on_the_results": {"notes": ["Within 1.5 eV of the Fermi level the density of states, per eV and atom and averaged over about 0.1 eV, is highest (1.00) at +1.35 eV. Within 1.5 eV of the Fermi level it is lowest (0.27) at −1.25 eV."]}, "run_times": {"this_property": ["Our DFT code, r²SCAN single point with density of states (10 atoms, 200 k-points, 1,350-point k-mesh for the density of states): 79 s on 16 vCPUs (Intel Xeon)."]}}